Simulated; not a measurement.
{"formula": "Ti2Mo2Ru", "space_group": "I4/mmm", "property": "surface energy and work function", "of": {"face": "(1 0 1)", "termination": "half a plane of Ru, with Mo at 0.62 Å beneath it as cut"}, "method": {"name": "r²SCAN on a slab", "program": "dft", "known_error": "In our r²SCAN tests, work functions were 0.2 eV too low on average and up to 0.7 (37 faces of 16 crystals), and five elements' mean surface energies within 21% of measurement; compounds' are untested."}, "notes": ["The surface stress is rough: in our test on one face of a metal, it went from 0.8 to 1.9 N/m with the mesh and the thickness.", "The cut leaves half of one plane on each side, and a face that ends in a whole plane can have very different values.", "The cut breaks 16.1 Mo–Mo (2.65 to 3.11 Å), 16.1 Ti–Mo (2.76 Å), 16.1 Ti–Ru (2.67 Å), 8.0 Ti–Ti (3.11 Å), 4.0 Mo–Ru (3.19 Å) and 4.0 Ru–Ru (3.11 Å) bonds per nm², for the two new faces together.", "The slab is bare and stoichiometric. A learned potential (PET-OMat) chose its cut and starting positions, from which r²SCAN relaxed it. A reconstruction may have been missed, and no other thickness was tried."], "values": {"surface_energy_J_per_m2": 3.19, "work_function_eV": 3.69, "tensile_surface_stress_averaged_over_directions_N_per_m": 1.6, "outer_atoms_move_out_from_slab_middle_A": {"Ru": -0.27}}, "structure": {"cell": {"a": 3.107, "c": 15.708}, "sites": [["Ti", "4e", 0, 0, 0.4035], ["Mo", "4e", 0, 0, 0.203], ["Ru", "2a", 0, 0, 0]], "relaxed_in": "r²SCAN", "starting_structure": "a guess, made by putting other elements into another crystal's structure, and relaxing or resizing it with learned potentials", "slab": {"atoms": 50, "thickness_A": 15.2, "surface_cell": {"a": 3.11, "b": 16.01, "gamma": 90.0}}}, "ground_state": {"method": "r²SCAN", "program": "dft", "energy_above_hull_meV_per_atom": 0, "magnetic_order": "none"}, "notes_on_the_results": {"notes": ["Another cut of this face gives 3.22 J/m²."]}, "run_times": {"this_property": ["The learned potential PET-OMat, first guess at the structure, which DFT may not use (5 atoms): 9 s on 4 vCPUs (AMD EPYC).", "The learned potential PET-OMat, screening and relaxations of candidate slabs, 3 runs (at most 112 atoms): from 25 s (1 face) to 68 s (14 faces) on 16 vCPUs, summing to 2.1 min.", "r²SCAN relaxation in a fixed cell, 5 runs (cell with vacuum): from 11 s (10 atoms, 144 k-points, 4 steps) to 2.5 min (25 atoms, 60 k-points, 6 steps) on 16 vCPUs, summing to 7.0 min.", "r²SCAN single point, 6 runs: from 30 s (10 atoms, 1,584 k-points) to 2.2 min (50 atoms, 72 k-points, cell with vacuum) on 16 vCPUs, summing to 6.4 min.", "r²SCAN single point, 4 runs: from 65 s (10 atoms, 324 k-points, cell with vacuum) to 1.9 min (5 atoms, 2,772 k-points) on 4 vCPUs (Intel Xeon), summing to 5.9 min.", "Together these used 4.5 vCPU-hours.", "These runs were for 5 cuts of its faces together."]}}